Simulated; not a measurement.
{"formula": "Eu(OH)2·H2O", "space_group": "P2_1/m", "property": "orbital make-up of the electronic states", "method": {"name": "r²SCAN, with Löwdin's projections of the states", "program": "our DFT code", "known_error": "In our tests on 61 crystals, our DFT code and VASP agreed within 0.05 eV on a centre and 1 point on a share nine times in ten, but another choice of orbitals often changes a share by 10 to 60% of itself, and typically moves a centre by 0.1 eV, or by 0.3 for an early metal's d and 0.7 for a metal's p."}, "notes": ["Our DFT code projects the states on free atoms' orbitals, made orthogonal by Löwdin's method, and our own script averages over energy, so counts and shares are approximate.", "A shell's centre is the mean energy of the middle 80% of its filled states, over all its element's atoms, and its marks are the means around their 10% and 90% points. Its count includes its share of the bonds, so a formally empty shell has one too.", "Energies are from the Fermi level, and states are counted down to −12 eV. A shell may have gaps between its marks, so its centre is a mean and needn't be a level. Weight in a distant band can pull a mark far out, and the centre too.", "Densities of states are of both spins, and are converged to about 5%, except beside narrow peaks and in dips. Those at the Fermi level are averaged over about 0.1 eV, so beside a steep edge they take in its tail.", "The rest of the states lies in shells that aren't named, such as most elements' outer s, or in no orbital, as between the atoms. Most metals' empty p shells aren't projected on, so their neighbours' counts and shares take in part of that weight.", "The d shell of Eu is wide enough to take in part of the neighbours' states, so its weight in the filled states and at the Fermi level can be too high.", "These states are calculated without spin–orbit coupling, which would split Eu 4f.", "The remaining notes are on the crystal's structure and ground state.", "r²SCAN can make the volume of a compound of divalent Eu 5% too small.", "Going by its formulas, the lowest mixture of competing phases holds more trivalent Eu than the crystal does. r²SCAN binds that ion too weakly, and so puts the crystal too low against that mixture, by up to about 80 meV per atom.", "r²SCAN can choose the wrong magnetic order in a metal."], "caution": "Some of these results are doubtful; see the notes after them.", "values": {"filled_shells": {"Eu 5d": {"electrons_per_atom": 0.8, "centre_eV": -7.0, "lower_mark_eV": -9.8, "upper_mark_eV": -4.8}, "Eu 4f": {"electrons_per_atom": 7.0, "centre_eV": -0.12, "lower_mark_eV": -0.2, "upper_mark_eV": 0.0}, "O 2p": {"electrons_per_atom": 4.8, "centre_eV": -7.07, "lower_mark_eV": -10.3, "upper_mark_eV": -5.3}, "H 1s": {"electrons_per_atom": 0.3, "centre_eV": -10.1, "lower_mark_eV": -11.9, "upper_mark_eV": -8.5}}, "states_at_the_fermi_level_per_eV_per_atom": null, "mean_states_per_eV_per_atom_in_ranges_from_the_fermi_level": {"−1.5 to 0 eV": 0.58, "−0.3 to 0 eV": 2.92, "0 to 0.3 eV": 0.019, "0 to 1.5 eV": 0.055}, "shares_at_the_fermi_level_percent": {"Eu 4f": 98, "O 2p": 1, "Eu 5d": 1, "the rest": 1}, "states_at_the_fermi_level_per_eV_per_atom_of_its_element": null}, "structure": {"cell": {"a": 6.107, "b": 3.95, "c": 6.611, "beta": 110.62}, "sites": [["Eu", "2e", 0.1348, 0.25, 0.2825], ["O", "2e", 0.1593, 0.25, 0.6909], ["O", "2e", 0.5842, 0.25, 0.3718], ["O", "2e", 0.8003, 0.25, 0.9281], ["H", "2e", 0.2143, 0.25, 0.8472], ["H", "2e", 0.6394, 0.25, 0.9187], ["H", "4f", 0.3354, 0.5539, 0.6671]], "relaxed_in": "r²SCAN", "starting_structure": "a guess, made by putting other elements into another crystal's structure, and relaxing or resizing it with learned potentials"}, "ground_state": {"method": "r²SCAN", "program": "our DFT code", "energy_above_hull_meV_per_atom": 14, "magnetic_order": "ferromagnetic", "kind_of_order_is_decided_in_this_method": false}, "notes_on_the_results": {"notes": ["What a shell has below the lowest energy that is counted, as in the 2s bands of N, O and F, is left out, so its count can be short. That limit may run through a band here, so the marks and centres of O 2p and H 1s may depend on it.", "No value is given for the states at the Fermi level, since the states vary too steeply with energy there for an average to describe them.", "Within 1.5 eV of the Fermi level the density of states, per eV and atom and averaged over about 0.1 eV, is highest (3.77) at −0.10 eV. It stays above half of that from −0.23 to −0.03 eV. Unaveraged, it is under 0.002, as in a gap or a very light band, from about −4.97 to −0.37 eV.", "The remaining notes are on the crystal's structure and ground state.", "The crystal lies 14 meV per atom above another structure of this formula, one built by analogy in space group Pmc2_1.", "The magnetic order is undecided, since the lowest states are too close to rank with confidence.", "r²SCAN puts europium's filled 4f states too high, which often closes a gap, and then makes its magnetic order unreliable. In that functional the crystal's electrons nearly fill whole bands, so the real one may well be a semiconductor."]}, "run_times": {"this_property": ["Our DFT code, r²SCAN single point with density of states (16 atoms, 324 k-points, 2,244-point k-mesh for the density of states, spin-polarised): 1.7 min on 16 vCPUs (Intel Xeon)."]}}